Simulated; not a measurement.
{"formula": "FeIr5", "space_group": "Cmmm", "property": "magnetic moments under pressure", "method": {"name": "r²SCAN, from cells of slightly less and more volume with the shape and atoms relaxed, at 0 K", "program": "dft", "known_error": "In our tests of r²SCAN on three strongly magnetic metals, the net moment's fall with pressure was within 12% of the measured one in two of them, but three times too small in YFe₂, and in 29 crystals whose d ln m/d ln V was 1 or more, another meta-GGA found no magnetic order in half, and typically differed by a factor of two in the rest."}, "notes": ["The values leave out spin–orbit coupling.", "The remaining notes are on the crystal's structure and ground state.", "r²SCAN puts the magnetic metals Cr, Fe and Co too low in energy beside many of their compounds, so one that has been made can seem unstable, most of all where that element is among its competing phases.", "r²SCAN can give a metal moments that are too large, or that the real one lacks, and can choose the wrong order."], "values": {"log_moment_slope_with_log_volume": 0.94, "hydrostatic_bulk_modulus_GPa": 325}, "structure": {"cell": {"a": 3.819, "b": 11.482, "c": 3.809}, "sites": [["Fe", "2a", 0, 0, 0], ["Ir", "2c", 0.5, 0, 0.5], ["Ir", "4i", 0, 0.3333, 0], ["Ir", "4j", 0, 0.1655, 0.5]], "relaxed_in": "r²SCAN", "starting_structure": "a calculated one from the Alexandria database"}, "ground_state": {"method": "r²SCAN", "program": "dft", "energy_above_hull_meV_per_atom": 22, "magnetic_order": "antiferromagnetic"}, "notes_on_the_results": {"notes": ["With 2% less and more volume (steps of 0.02 in ln V), and the shape and atoms relaxed, in the same magnetic order, the pressure changes by +6.82 and −6.19 GPa, which is a bulk modulus of 325 GPa. Each 1% of volume changes a by 0.32%, b by 0.36% and c by 0.32%.", "The integral of the spin density's size, which is 0.65 μB per atom, changes by −1.95% when squeezed and by +1.80% when stretched, so d ln m/d ln V is 0.94."]}, "run_times": {"this_property": ["r²SCAN relaxation in a fixed cell, 6 runs (12 atoms, 540 k-points, spin-polarised): from 32 s (2 steps) to 52 s (3 steps) on 16 vCPUs (AMD EPYC), summing to 4.3 min."]}}